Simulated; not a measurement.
{"formula": "Mg4IrGa", "space_group": "I4/mcm", "property": "plasma frequency and Fermi velocity", "method": {"name": "r²SCAN", "program": "The DFT code and BoltzTraP2 26.3.1", "known_error": "In our tests on 28 metals, its plasma frequencies missed the measured ones by 13% in the median and were mostly too high, most of all in the magnets Fe and FeSn, at 1.7 and 2.6 times the measured."}, "notes": ["BoltzTraP2 interpolated the bands from 1452 irreducible k-points. The sums over the Fermi surface are at 300 K, without spin–orbit coupling. The plasma frequency is Drude's, unscreened. All electrons are taken to have one mean free path λ, which isn't calculated. Correlations that make electrons heavier are left out."], "values": {"plasma_frequency_eV": 5.05, "rms_fermi_velocity_1e5_m_per_s": 7.24, "resistivity_times_mean_free_path_1e-16_ohm_m2": 14.9, "lowest_plasma_frequency_eV": 4.96, "highest_plasma_frequency_eV": 5.23, "resistivity_times_mean_free_path_along_best_axis_1e-16_ohm_m2": 13.9, "resistivity_times_mean_free_path_along_worst_axis_1e-16_ohm_m2": 15.4}, "structure": {"cell": {"a": 6.557, "c": 10.737}, "sites": [["Mg", "16l", 0.1711, 0.6711, 0.1388], ["Ir", "4a", 0, 0, 0.25], ["Ga", "4c", 0, 0, 0]], "relaxed_in": "r²SCAN", "starting_structure": "a calculated one from the Alexandria database"}, "ground_state": {"method": "r²SCAN", "program": "dft", "energy_above_hull_meV_per_atom": 69, "magnetic_order": "none"}, "notes_on_the_results": {"notes": ["The plasma frequency is 4.96 eV in the ab plane and 5.23 along c, with a root mean square of 5.05. On their own k-mesh, these sums have 0.36 states per eV and atom at the Fermi level.", "The resistivity times λ is 15.4 × 10⁻¹⁶ Ω m² in the ab plane and 13.9 along c, with a harmonic mean of 14.9."]}, "run_times": {"this_property": ["r²SCAN single point with band energies (12 atoms, 200 k-points, bands at 40 k-points): 20 s on 4 vCPUs (AMD EPYC).", "r²SCAN single point with band energies, 8 runs (12 atoms, 200 k-points): from 10 s (bands at 89 k-points) to 46 s (bands at 1,452 k-points) on 16 vCPUs (AMD EPYC), summing to 2.8 min.", "BoltzTraP2, band interpolation and Boltzmann transport, 5 runs (12 atoms, 7 bands): from 8 s (40 irreducible k-points) to 24 s (1,452 irreducible k-points) on 4 vCPUs (AMD EPYC), summing to 61 s.", "Together these used 51 vCPU-minutes."]}}